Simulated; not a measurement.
{"formula": "La2Te5", "space_group": "Cmcm", "property": "electric field gradients and quadrupole couplings", "method": {"name": "r²SCAN+rVV10", "program": "dft", "known_error": "In our tests on 74 crystals, 83 quadrupole couplings of various elements lay typically 10% from the measured ones, and within 25% four times in five, though small ones can be far off."}, "notes": ["Spin–orbit coupling is left out, which can move the gradients at and beside Te. In our tests it moved some heavy elements' by next to nothing, and Bi's in Bi₂Se₃ by over half."], "caution": "Some of these results are doubtful; see the notes after them.", "values": {"sites": null}, "structure": {"cell": {"a": 4.455, "b": 45.091, "c": 4.476}, "sites": [["La", "4c", 0, 0.0979, 0.25], ["La", "4c", 0, 0.3081, 0.25], ["Te", "4c", 0, 0.1734, 0.25], ["Te", "4c", 0, 0.3809, 0.25], ["Te", "4c", 0, 0.5413, 0.25], ["Te", "4c", 0, 0.7501, 0.25], ["Te", "4c", 0, 0.9588, 0.25]], "relaxed_in": "r²SCAN+rVV10", "starting_structure": "a calculated one from the Materials Project"}, "ground_state": {"method": "r²SCAN+rVV10", "program": "dft", "energy_above_hull_meV_per_atom": 0, "magnetic_order": "none"}, "notes_on_the_results": {"notes": ["The gradients are for atoms at rest. Vzz is the tensor's principal value of largest size, in 10²¹ V/m², and η its asymmetry. C_Q is the size of eQVzz/h, for ¹³⁹La, which has spin 7/2 and Q = +206 mb (Stone, IAEA, INDC(NDS)-0833, 2021). A site's number counts its element's sites in the structure's order. None is given as a value, since a gradient at La didn't settle.", "At La1, Vzz = +1.36 along b (towards a neighbouring Te) and η = 0.09, so ¹³⁹La has C_Q = 6.78 MHz and its highest NQR line at 1.45 MHz. A coarser mesh of k-points changes it by 12%.", "The gradient at La2 didn't settle, since its Vzz of about +0.11 changes by 0.08 on a coarser mesh of k-points.", "Vzz at other sites: Te1 −7.62, Te2 −5.68, Te3 −60.3, Te4 −37.2, Te5 −60.0.", "At another element's site that isn't called unsure, a coarser mesh of k-points may change the gradient by up to a quarter, or by 0.04 × 10²¹ V/m² where it is small."]}, "run_times": {"this_property": ["r²SCAN+rVV10 single point with electric field gradients, 2 runs (14 atoms): 29 s (432 k-points) and 30 s (630 k-points) on 16 vCPUs (AMD EPYC)."]}}